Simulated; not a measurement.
{"formula": "ZnSe2O5", "space_group": "Pbcn", "property": "self-trapping of a carrier as a small polaron", "of": {"carrier": "hole"}, "method": {"name": "r²SCAN supercell at one k-point, searched from several distortions in PBEsol, with the carrier's self-interaction avoided by taking its energy from an orbital of the distorted, neutral cell and its forces from a run with a twentieth of it, and corrected for the cell's size", "program": "VASP 6.6.1, with our DFT code for the permittivities, and pydefect 0.10.1 for the correction", "known_error": "In 34 cases in oxides and halides, of which only three were free holes, it agreed with measurement on whether a carrier traps itself."}, "notes": ["A starting distortion around a single atom was calculated for O and Se, and for no other element.", "The remaining notes are on the crystal's structure and ground state.", "The gap in r²SCAN is typically 20 to 30% too narrow, by our tests."], "structure": {"cell": {"a": 6.801, "b": 10.436, "c": 6.055}, "sites": [["Zn", "4c", 0, 0.0597, 0.25], ["Se", "8d", 0.1319, 0.3453, 0.0296], ["O", "4c", 0, 0.4309, 0.25], ["O", "8d", 0.1579, 0.0668, 0.5448], ["O", "8d", 0.1951, 0.2097, 0.1569]], "relaxed_in": "r²SCAN", "starting_structure": "a calculated one from the Materials Project"}, "values": {"trapping_energy_eV": 0.0}, "ground_state": {"method": "r²SCAN", "program": "our DFT code", "energy_above_hull_meV_per_atom": 0, "magnetic_order": "none"}, "notes_on_the_results": {"notes": ["The supercell has 128 atoms, and its images lie 12.5 Å apart. In that cell, at one mean-value k-point, away from Γ, VASP relaxed six starting distortions with PBEsol, and then with r²SCAN the lowest that stayed localised and the likeliest that didn't. In r²SCAN, at that k-point, the undistorted cell's highest filled orbital is 68% on O and 29% on Se, counting only what lies within spheres about the atoms. The hole's level is the energy of the highest filled orbital of the distorted, neutral cell.", "A localised hole is only metastable, and costs 0.06 eV more than a free one at the valence-band top. So the trapping energy is given as 0, though that cost is within this method's error. Its level lies 1.22 eV above that edge, and the distortion costs 1.28 eV.", "The carrier is shared by two O, which close from 2.63 to 2.36 Å and hold 44% and 39% of its orbital.", "These energies already include pydefect's correction for the cell's small size, mostly for the ions' polarisation beyond it. It lowers the hole's energy by 0.29 eV and deepens its level by 0.57 eV, but those parts depend on the supercell, and only the totals belong to the crystal. The correction uses a high-frequency permittivity of 3.8 to 4.0 by axis, and a static permittivity of 9.5 to 15.0 by axis."]}, "run_times": {"this_property": ["Our DFT code, r²SCAN single point (32 atoms, 24 k-points): 18 s on 4 vCPUs (AMD EPYC).", "Our DFT code, r²SCAN DFPT Γ-point phonons, permittivity and Born charges with their ground state (32 atoms, 24 k-points, further k-points of its own for the field's response): 1.7 min on 16 vCPUs (AMD EPYC).", "pydefect, finite-size charge corrections, 5 runs: 2 to 6 s each on 4 vCPUs, summing to 19 s."]}}